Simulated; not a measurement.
{"formula": "ZrZnIn", "space_group": "P6_3/mmc", "property": "plasma frequency and Fermi velocity", "method": {"name": "r²SCAN", "program": "The DFT code and BoltzTraP2 26.3.1", "known_error": "In our tests on 28 metals, its plasma frequencies missed the measured ones by 13% in the median and were mostly too high, most of all in the magnets Fe and FeSn, at 1.7 and 2.6 times the measured."}, "notes": ["BoltzTraP2 interpolated the bands from 6300 irreducible k-points. The sums over the Fermi surface are at 300 K, without spin–orbit coupling. The plasma frequency is Drude's, unscreened. All electrons are taken to have one mean free path λ, which isn't calculated. Correlations that make electrons heavier are left out."], "values": {"plasma_frequency_eV": 3.55, "rms_fermi_velocity_1e5_m_per_s": 5.36, "resistivity_times_mean_free_path_1e-16_ohm_m2": 22.2, "lowest_plasma_frequency_eV": 2.26, "highest_plasma_frequency_eV": 5.26, "resistivity_times_mean_free_path_along_best_axis_1e-16_ohm_m2": 10.8, "resistivity_times_mean_free_path_along_worst_axis_1e-16_ohm_m2": 46.9}, "structure": {"cell": {"a": 4.546, "c": 6.514}, "sites": [["Zr", "2a", 0, 0, 0], ["Zn", "2c", "1/3", "2/3", 0.25], ["In", "2d", "1/3", "2/3", 0.75]], "relaxed_in": "r²SCAN", "starting_structure": "a calculated one from the Alexandria database"}, "ground_state": {"method": "r²SCAN", "program": "dft", "energy_above_hull_meV_per_atom": 29, "magnetic_order": "none"}, "notes_on_the_results": {"notes": ["The plasma frequency is 2.26 eV in the ab plane and 5.26 along c, with a root mean square of 3.55. On their own k-mesh, these sums have 0.33 states per eV and atom at the Fermi level.", "The resistivity times λ is 46.9 × 10⁻¹⁶ Ω m² in the ab plane and 10.8 along c, with a harmonic mean of 22.2.", "The remaining notes are on the crystal's structure and ground state.", "Another structure of this formula, one from OQMD in space group Cmmm, lies 6 meV per atom below the crystal."]}, "run_times": {"this_property": ["r²SCAN single point with band energies, 2 runs (6 atoms, 486 k-points): 9 s (bands at 162 k-points) and 24 s (bands at 56 k-points) on 4 vCPUs.", "r²SCAN single point with band energies, 11 runs (6 atoms, 486 k-points): from 4 s (bands at 320 k-points) to 34 s (bands at 2,310 k-points) on 16 vCPUs, summing to 2.8 min.", "BoltzTraP2, band interpolation and Boltzmann transport, 5 runs (6 atoms): from 4 s (5 bands, 56 irreducible k-points) to 47 s (6 bands, 2,310 irreducible k-points) on 4 vCPUs (AMD EPYC), summing to 71 s.", "BoltzTraP2, band interpolation and Boltzmann transport (6 atoms, 6 bands, 6,300 irreducible k-points): 3.6 min on 32 vCPUs (Intel Xeon).", "Together these used 2.8 vCPU-hours."]}}